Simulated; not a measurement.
{"formula": "Tl2MnGeBr6", "space_group": "R-3", "property": "altermagnetism and spin splitting", "method": {"name": "r²SCAN+U+rVV10 (U = 1.7 eV on Mn)", "program": "dft", "known_error": "Its classing of a given order agreed with a second analysis for all 137 antiferromagnets in our tests, so it is as sure as the calculated order and structure."}, "notes": ["These values belong to the calculated collinear order, which may well not be the real one, and another order would have others.", "The values leave out spin–orbit coupling.", "The remaining notes are on the crystal's structure and ground state.", "In our tests on five chlorides and bromides, the gap in r²SCAN with a U was up to 1.5 eV too narrow.", "r²SCAN+U+rVV10 can choose the wrong magnetic order, or give one to a crystal that really has none."], "values": {"is_altermagnet": false, "largest_spin_moment_within_a_sphere_μB": 4.51}, "structure": {"cell": {"a": 7.622, "c": 17.997}, "sites": [["Tl", "6c", 0, 0, 0.2464], ["Mn", "3a", 0, 0, 0], ["Ge", "3b", 0, 0, 0.5], ["Br", "18f", 0.0082, 0.4354, 0.7494]], "relaxed_in": "r²SCAN+U+rVV10 (U = 1.7 eV on Mn)", "starting_structure": "a calculated one from the Alexandria database"}, "ground_state": {"method": "r²SCAN+U+rVV10", "program": "dft", "energy_above_hull_meV_per_atom": 48, "magnetic_order": "antiferromagnetic"}, "notes_on_the_results": {"notes": ["In the calculated order, spins are opposed in 1/3 of the Mn–Mn pairs at 7.44 Å and in 2/3 at 7.62 Å. The real crystal's pattern can be another.", "It isn't an altermagnet, since a translation takes one spin's atoms to the other's, which makes the two spins' bands the same at every k-point. None of the orders that were searched is one."]}}